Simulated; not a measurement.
{"material": "amorphous Si₅₂Al₃₀B₁₀Ba₈ oxide", "family": "silicate glasses and oxynitrides", "design": {"base": "Si", "second": "Ba", "second_percent": 8, "third": "B", "third_percent": 10, "fourth": "Al", "fourth_percent": 30, "nitrogen": 0}, "nominal_atomic_percent": {"Al": 11.03, "B": 3.68, "Ba": 2.94, "O": 63.24, "Si": 19.12}, "method": "One cell of this glass, which learned potentials quenched from the melt and DFT then relaxed. One cell's values scatter about the glass's. Springs kept the hot anions from pairing. So fast a quench leaves more disorder than a real glass has, and the composition may really crystallise or unmix. VASP then calculated the cells in r²SCAN+rVV10 at one k-point, without spin. A cell counts as relaxed if no force is over 0.15 eV/Å. A learned potential proposes how the ions follow a strain or a field, and directions in which it slides are pinned. That can leave one cell's modulus a fifth too high. The moduli are Voigt's averages, an upper bound. Neighbours are counted within 1.32 times the cation's usual distance to its three nearest anions, and their means are over the cations. The mean bond length averages each kind of bond's median. The formation energy is from the elements' crystals and molecules, whose runs had their own cutoff and k-meshes, with no correction. The electrons' responses are plain r²SCAN's. The spectrum is of independent electrons on a finer mesh, with the empty bands raised by HSE06's shift. Tauc's line is fitted where α is 30,000 to 200,000 per cm, and no gap is given where it ends well below the cells' lowest transitions. The index is at 633 nm, from ε∞ in a finite field, with that spectrum's dispersion.", "check_against_measurements": {"summary": "Against measurements on dense films and bulk glasses of oxides and oxynitrides, this method's mean error, and its root-mean-square error in a change, were: density 1% low and 5% (45 cases); Young's modulus 18% low and 21% (29 cases); index 1% high and 3% (34 cases); dielectric constant κ 3% low and 37% (76 cases); Tauc gap 13% low and 23% (31 cases, and 1 with no value). Over amorphous materials of all sorts, they were 1% high and 2% for 50 bond lengths, and 1% high and 13% for 53 coordination numbers. No formation energy or thermal conductivity was compared.", "properties": {"density": {"bar": "met", "least_change_taken_as_resolved": "12%"}, "Young's modulus": {"bar": "missed, with an error in a change of 21% (23% among films), against a bar of 11% and 64% for predicting no change", "least_change_taken_as_resolved": "26%"}, "refractive index": {"bar": "missed, with an error in a change of 4.1% among films, against a bar of 3.5% and 19% for predicting no change", "least_change_taken_as_resolved": "7%"}, "dielectric constant κ": {"bar": "missed, with an error in a change of 37% (45% among films), against a bar of 15% and 90% for predicting no change", "least_change_taken_as_resolved": "57%"}, "Tauc gap": {"bar": "missed, with an error in a change of 23%, against a bar of 9% and 39% for predicting no change", "least_change_taken_as_resolved": "26%"}, "mean bond length": {"bar": "missed, with an error in a change of 2.7% among films, against a bar of 2% and 22% for predicting no change", "least_change_taken_as_resolved": "4%"}, "mean coordination number": {"bar": "missed, with an error in a change of 13% (15% among films), against a bar of 10% and 69% for predicting no change", "least_change_taken_as_resolved": "17%"}}}, "atoms_in_the_cell": {"Al": 11, "B": 3, "Ba": 3, "O": 62, "Si": 19}, "density_g_per_cm3": 2.635, "youngs_modulus_gpa": 68.328, "mean_coordination": 4.25, "mean_bond_length_angstrom": 1.836, "formation_energy_ev_per_atom": -3.055, "static_dielectric_constant": 5.716, "refractive_index": 1.521, "tauc_gap_ev": 6.539, "bulk_modulus_gpa": 42.056, "shear_modulus_gpa": 27.793, "electronic_dielectric_constant": 2.286, "hse06_gap_between_levels_at_gamma_ev": 5.821, "failures": [], "structure_from_the_learned_potential": {"cubic_cell_side_angstrom": 11.263, "positions_angstrom": {"Al": [[7.683, 10.607, 9.545], [6.823, 10.454, 6.334], [11.031, 6.28, 9.441], [10.854, 7.231, 1.043], [6.738, 7.851, 7.755], [10.642, 3.42, 8.132], [5.123, 9.849, 9.033], [5.691, 0.939, 11.125], [11.102, 4.709, 3.006], [4.561, 7.567, 2.249], [3.964, 7.309, 7.442]], "B": [[9.92, 0.107, 3.328], [8.661, 4.772, 4.422], [6.021, 2.919, 8.86]], "Ba": [[9.113, 2.917, 0.624], [10.806, 0.274, 6.149], [0.964, 5.962, 6.273]], "O": [[8.349, 0.89, 9.191], [2.446, 8.114, 7.533], [5.381, 10.939, 5.53], [8.046, 0.42, 6.585], [7.968, 7.459, 2.916], [2.192, 8.882, 10.123], [0.207, 7.72, 8.546], [6.787, 8.659, 5.961], [5.402, 8.582, 3.476], [7.697, 7.784, 0.317], [3.784, 4.253, 3.502], [7.852, 4.846, 3.243], [3.765, 10.816, 8.652], [4.351, 7.656, 5.797], [9.99, 4.737, 4.384], [1.725, 0.933, 9.74], [6.817, 2.507, 7.806], [4.248, 0.818, 0.746], [0.737, 3.223, 7.017], [9.074, 0.739, 2.392], [11.26, 0.516, 3.237], [7.116, 1.117, 0.89], [0.991, 5.608, 10.454], [8.005, 4.778, 5.634], [3.878, 8.27, 0.822], [1.193, 7.865, 1.02], [6.74, 9.953, 8.082], [3.531, 4.959, 10.306], [5.849, 2.23, 9.993], [9.887, 8.57, 1.609], [8.909, 9.549, 10.084], [3.993, 11.076, 3.188], [9.965, 7.05, 10.626], [3.451, 5.666, 7.739], [3.013, 3.192, 8.401], [9.508, 10.612, 4.311], [2.412, 5.082, 1.417], [9.454, 2.419, 7.343], [7.987, 7.464, 8.876], [10.545, 5.648, 1.688], [2.316, 10.305, 1.182], [5.097, 8.153, 8.522], [3.296, 6.836, 3.194], [6.328, 6.441, 4.591], [5.762, 6.258, 1.996], [6.054, 10.638, 10.329], [2.194, 1.451, 2.26], [4.788, 1.986, 4.408], [7.556, 9.891, 1.825], [6.318, 6.251, 7.137], [6.599, 0.478, 3.402], [10.511, 5.129, 8.269], [2.192, 1.06, 7.131], [1.327, 5.209, 3.795], [1.145, 10.231, 8.159], [5.426, 4.133, 8.663], [5.373, 4.217, 5.627], [11.195, 3.03, 2.479], [0.131, 1.326, 0.599], [10.898, 2.653, 9.707], [1.806, 3.172, 11.103], [2.936, 3.256, 5.744]], "Si": [[5.152, 0.438, 4.131], [1.484, 8.685, 8.674], [7.548, 0.189, 2.15], [2.726, 5.381, 2.967], [0.602, 1.601, 2.169], [8.14, 1.579, 7.738], [3.215, 0.243, 1.812], [8.305, 8.469, 1.688], [8.625, 7.968, 10.252], [2.252, 2.691, 7.077], [0.858, 2.013, 10.553], [4.237, 3.422, 4.787], [2.288, 0.111, 8.476], [3.878, 4.53, 8.796], [2.153, 4.757, 11.142], [5.619, 8.006, 4.931], [6.97, 6.209, 3.001], [6.498, 5.317, 5.881], [2.384, 8.795, 0.515]]}}, "structure_relaxed_by_dft": {"cubic_cell_side_angstrom": 11.262, "positions_angstrom": {"Al": [[7.681, 10.615, 9.551], [6.838, 10.443, 6.33], [11.026, 6.288, 9.442], [10.857, 7.239, 1.052], [6.749, 7.847, 7.763], [10.631, 3.433, 8.141], [5.128, 9.847, 9.023], [5.668, 0.933, 11.112], [11.102, 4.704, 3.002], [4.578, 7.564, 2.241], [3.961, 7.32, 7.447]], "B": [[9.893, 0.109, 3.326], [8.658, 4.736, 4.419], [6.008, 2.907, 8.839]], "Ba": [[9.087, 2.918, 0.602], [10.824, 0.311, 6.125], [0.953, 5.966, 6.275]], "O": [[8.339, 0.899, 9.185], [2.447, 8.12, 7.54], [5.39, 10.914, 5.526], [8.049, 0.419, 6.574], [7.972, 7.465, 2.937], [2.189, 8.888, 10.125], [0.2, 7.729, 8.549], [6.811, 8.651, 5.96], [5.421, 8.569, 3.473], [7.716, 7.78, 0.332], [3.78, 4.241, 3.49], [7.856, 4.84, 3.237], [3.77, 10.816, 8.648], [4.37, 7.667, 5.81], [9.991, 4.697, 4.383], [1.729, 0.938, 9.741], [6.814, 2.508, 7.783], [4.241, 0.809, 0.757], [0.738, 3.24, 7.045], [9.052, 0.75, 2.386], [11.232, 0.537, 3.246], [7.102, 1.109, 0.865], [0.998, 5.595, 10.424], [7.987, 4.727, 5.625], [3.886, 8.27, 0.821], [1.202, 7.853, 1.024], [6.755, 9.943, 8.08], [3.541, 4.958, 10.308], [5.8, 2.192, 9.95], [9.896, 8.579, 1.632], [8.912, 9.566, 10.101], [3.98, 11.06, 3.199], [9.986, 7.072, 10.639], [3.464, 5.674, 7.738], [3.031, 3.196, 8.401], [9.482, 10.602, 4.306], [2.415, 5.094, 1.408], [9.46, 2.421, 7.342], [7.999, 7.469, 8.889], [10.542, 5.663, 1.701], [2.31, 10.296, 1.189], [5.105, 8.151, 8.52], [3.321, 6.828, 3.192], [6.337, 6.43, 4.595], [5.779, 6.251, 1.988], [6.049, 10.627, 10.324], [2.184, 1.441, 2.274], [4.77, 1.976, 4.426], [7.549, 9.888, 1.829], [6.35, 6.248, 7.139], [6.578, 0.492, 3.386], [10.483, 5.142, 8.272], [2.197, 1.07, 7.132], [1.328, 5.212, 3.788], [1.142, 10.238, 8.156], [5.442, 4.145, 8.665], [5.351, 4.222, 5.632], [11.201, 3.042, 2.451], [0.126, 1.308, 0.596], [10.891, 2.658, 9.709], [1.805, 3.166, 11.111], [2.917, 3.268, 5.739]], "Si": [[5.142, 0.431, 4.137], [1.479, 8.693, 8.676], [7.527, 0.193, 2.137], [2.729, 5.379, 2.96], [0.593, 1.6, 2.163], [8.14, 1.581, 7.724], [3.207, 0.235, 1.822], [8.313, 8.474, 1.706], [8.642, 7.981, 10.263], [2.251, 2.704, 7.083], [0.852, 2.011, 10.554], [4.224, 3.42, 4.786], [2.291, 0.117, 8.475], [3.89, 4.536, 8.796], [2.157, 4.751, 11.134], [5.636, 8.001, 4.932], [6.979, 6.207, 3.007], [6.495, 5.302, 5.889], [2.385, 8.79, 0.516]]}}, "run_times": ["melt and quench on the learned potential PET-MAD-S 1.6 (with VASP's single points, to correct its pressure), 6 runs (98 to 103 atoms): 4,525 to 13,318 s each on 4 vCPUs (AMD EPYC, Intel Xeon).", "r²SCAN+rVV10 relaxation in VASP, 6 runs (98 to 103 atoms): 384 to 1,438 s each on 16 vCPUs (AMD EPYC).", "r²SCAN response to a field in VASP, 4 runs (98 to 103 atoms): 1,039 to 2,232 s each on 16 vCPUs (AMD EPYC, Intel Xeon).", "r²SCAN+rVV10 force constants in VASP, 4 runs (98 to 103 atoms): 396 to 700 s each on 16 vCPUs (AMD EPYC, Intel Xeon).", "r²SCAN+rVV10 elastic constants in VASP, 6 runs (98 to 103 atoms): 959 to 1,505 s each on 16 vCPUs (AMD EPYC, Intel Xeon).", "HSE06 levels in VASP, 4 runs (98 to 103 atoms): 133 to 305 s each on 16 vCPUs (AMD EPYC, Intel Xeon).", "r²SCAN optical spectrum in VASP, 4 runs (98 to 103 atoms): 507 to 949 s each on 16 vCPUs (AMD EPYC, Intel Xeon).", "r²SCAN response to a field in VASP (again, by damped steps, as the Born charges had missed their sum rule), 2 runs (98 to 103 atoms): 1,783 to 2,936 s each on 16 vCPUs (AMD EPYC, Intel Xeon)."]}